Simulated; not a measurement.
{"formula": "Ba3Cr(BO3)3", "space_group": "R-3", "property": "Bader charges", "method": {"name": "r²SCAN+U (U = 1 eV on Cr), with Bader's analysis of the density", "program": "our DFT code", "known_error": "In our tests on over 100 crystals, our DFT code's and VASP's mean charges of an element differed by 0.01 e in the median, and by about 0.3 e at most, in perchlorates, where our DFT code's match a calculation with all the electrons."}, "notes": ["Sites are numbered by element in the order of the structure's list, and are given only where an element's atoms differ by 0.05 e or more.", "A Bader charge is not an oxidation state: in a salt it's usually smaller, and in an alloy it also counts how the atoms share the space.", "Our own script averages the atoms' charges, and gives any maximum of the density on a bond between two like atoms of a non-metal or metalloid to those atoms.", "The remaining notes are on the crystal's structure and ground state.", "In our tests on oxides, the gap in r²SCAN with a U missed measured ones by 0.5 eV on average, and was about as often too wide as too narrow.", "r²SCAN+U can choose the wrong magnetic order, or give one to a crystal that really has none."], "caution": "The crystal's structure or ground state is in some doubt; see the notes after the results.", "structure": {"cell": {"a": 12.611, "c": 9.172}, "sites": [["Ba", "18f", 0.0382, 0.4714, 0.3024], ["Cr", "3a", 0, 0, 0], ["Cr", "3b", 0, 0, 0.5], ["B", "18f", 0.0521, 0.1764, 0.233], ["O", "18f", 0.0141, 0.2564, 0.19], ["O", "18f", 0.0266, 0.8876, 0.137], ["O", "18f", 0.0457, 0.1491, 0.3807]], "relaxed_in": "r²SCAN+U (U = 1 eV on Cr)", "starting_structure": "a guess, made by putting other elements into another crystal's structure, and relaxing or resizing it with learned potentials"}, "values": {"mean_charges_e": {"Ba": 1.62, "Cr": 1.93, "B": 2.39, "O": -1.55}, "charges_of_unlike_sites_e": {"O1": -1.59, "O2": -1.53, "O3": -1.53}, "mean_basin_volumes_Å3": {"Ba": 23.0, "Cr": 7.9, "B": 1.5, "O": 14.4}}, "ground_state": {"method": "r²SCAN+U", "program": "our DFT code", "energy_above_hull_meV_per_atom": 0, "magnetic_order": "ferromagnetic", "kind_of_order_is_decided_in_this_method": false}, "notes_on_the_results": {"notes": ["The remaining notes are on the crystal's structure and ground state.", "The magnetic order is undecided, since the lowest states are too close to rank with confidence."]}, "run_times": {"this_property": ["Our DFT code, r²SCAN+U single point with Bader charges (32 atoms, 128 k-points, spin-polarised): 45 s on 16 vCPUs (AMD EPYC)."]}}